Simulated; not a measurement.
{"formula": "YSc2Mg3", "space_group": "P4/mmm", "property": "a calculation that gave no result", "of": {"calculation": "magnetocrystalline anisotropy", "settings": {"functional": "r2SCAN", "self-consistent": false}}, "method": {"name": "magnetocrystalline anisotropy, for the crystal as relaxed in r²SCAN", "program": "dft"}, "caution": "The crystal's structure or ground state is in some doubt; see the notes after the results.", "structure": {"cell": {"a": 3.67, "c": 11.039}, "sites": [["Y", "1a", 0, 0, 0], ["Sc", "2g", 0, 0, 0.3405], ["Mg", "1d", 0.5, 0.5, 0.5], ["Mg", "2h", 0.5, 0.5, 0.1836]], "relaxed_in": "r²SCAN", "starting_structure": "a calculated one from the Alexandria database"}, "ground_state": {"method": "r²SCAN", "program": "dft", "energy_above_hull_meV_per_atom": 10, "magnetic_order": "ferrimagnetic", "kind_of_order_is_decided_in_this_method": false}, "notes_on_the_results": {"notes": ["The anisotropy is not settled, since the spins' response to spin–orbit coupling could not be solved.", "The remaining notes are on the crystal's structure and ground state.", "The magnetic order is undecided, since the lowest states are too close to rank with confidence. DFT often gives a metal weak moments that the real one lacks, so this one's may not be real."]}, "run_times": {"this_calculation": ["r²SCAN single point with force-theorem magnetic anisotropy, stopped by an error (12 atoms, 150 k-points, spin-polarised): 54 s on 16 vCPUs (AMD EPYC)."]}}